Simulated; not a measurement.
{"formula": "Mn3B4", "space_group": "Immm", "property": "relaxed structure and ground state", "method": {"name": "vdW-DF-cx", "program": "VASP 6.6.1", "in_general": "The crystal is relaxed with density functional theory in VASP, a plane-wave PAW code, using vdW-DF-cx, a nonlocal van der Waals functional, with spin. DFT starts from a learned potential's guess (PET-MAD or PET-OMat) where that lies near the starting structure, and from the starting structure too where the guess goes far. A few collinear magnetic orders are tried wherever a moment survives, and the relaxation keeps the starting symmetry unless such an order lowers it. All this is at 0 K, for perfectly ordered crystals, without zero-point energy, spin–orbit coupling or a Hubbard U. VASP gives the energies, forces and stresses, and our own optimiser moves the atoms and the cell, with the stress corrected for the finite cutoff.", "caveats": ["This functional's exchange is a GGA's, which makes a magnetic insulator's gap far too narrow, or closes it. In our test rev-vdW-DF2 gave NiCl₂ 1.0 eV, where HSE06 gave 4.2."]}, "notes": ["This functional's exchange is a GGA's, which makes a magnetic insulator's gap far too narrow, or closes it. In our test rev-vdW-DF2 gave NiCl₂ 1.0 eV, where HSE06 gave 4.2."], "structure": {"cell": {"a": 2.943, "b": 2.954, "c": 12.603}, "sites": [["Mn", "2a", 0, 0, 0], ["Mn", "4j", 0.5, 0, 0.1852], ["B", "4i", 0, 0, 0.4327], ["B", "4j", 0.5, 0, 0.3553]], "relaxed_in": "vdW-DF-cx", "starting_structure": "a measured one from the Crystallography Open Database", "before_relaxation": {"space_group": "Immm", "cell": {"a": 2.96, "b": 3.032, "c": 12.86}, "sites": [["Mn", "2a", 0, 0, 0], ["Mn", "4j", 0.5, 0, 0.186], ["B", "4i", 0, 0, 0.443], ["B", "4j", 0.5, 0, 0.371]]}}, "values": {"volume_Å3_per_atom": 7.83, "density_g_per_cm3": 6.31, "formation_energy_eV_per_atom": -0.442, "band_gap_eV": 0.0, "magnetic_order": "ferrimagnetic", "net_spin_moment_μB_per_formula_unit": 2.04, "largest_atomic_spin_moment_μB": 1.6}, "measured": ["Measured at an unlisted temperature: a = 2.960 Å, b = 3.032 Å and c = 12.860 Å (Acta Chemica Scandinavica, 1950; COD 1511484). The relaxed volume is 5.1% smaller. Only the cell is compared, since that entry's coordinates are uncertain."], "notes_on_the_results": {"notes": ["Relaxed Mn₃B₄: space group Immm, 7 atoms in the primitive cell, 7.83 Å³ per atom, 6.31 g/cm³", "Neighbours: Mn1 has 12 B (8 at 2.25 and 4 at 2.35 Å) and 8 Mn (4 at 2.76, 2 at 2.94 and 2 at 2.95 Å). Mn2 has 7 B (2 at 2.09, 1 at 2.14 and 4 at 2.15 Å) and 10 Mn at 2.65 to 2.95 Å. B1 has 3 B (1 at 1.70 and 2 at 1.77 Å) and 6 Mn (2 at 2.09 and 4 at 2.25 Å). B2 has 2 B at 1.77 Å (113° apart) and 7 Mn (1 at 2.14, 4 at 2.15 and 2 at 2.35 Å).", "DFT ends in this structure both from the starting structure and from a learned potential's guess.", "Formation energy: −0.442 eV per atom, from antiferromagnetic fcc Mn (space group Fm-3m, not its usual form) and α-rhombohedral B (space group R-3m).", "Magnetism: ferrimagnetic, with a net moment of 2.04 μB per formula unit (μ₀M = 0.434 T). Spins are parallel out to 2.65 Å, and opposed in all of the Mn1–Mn2 pairs at 2.76 Å and in none of the Mn1–Mn1 pairs at 2.95 Å. The moments within atomic spheres, whose radii are about 0.4 of each atom's shortest bond and so grow with it, are Mn1 −1.30, Mn2 1.60, B2 −0.03 μB.", "This is the lowest state found from 18 collinear starts. On the structure relaxed from parallel spins, rougher runs with fewer k-points give the states these energies in meV per Mn, by the share of pairs that are opposed: this order (none of Mn2–Mn2 at 2.63 Å and all of Mn1–Mn2 at 2.79 Å), −13.3; none of Mn2–Mn2 at 2.63 Å and half of Mn1–Mn2 at 2.79 Å, −7.3; parallel, 0; all of Mn2–Mn2 at 2.63 Å and all of Mn1–Mn2 at 2.79 Å, +71. With each relaxed and with the full k-points, this state lies 17.1 meV per Mn below parallel spins. The list leaves out further states, from +75 up.", "Band gap (vdW-DF-cx): none, so it is a metal. The density of states at the Fermi level, averaged over about 0.1 eV, is 0.37 per eV per atom. Its spin polarisation is 14%, in favour of the minority spin."]}, "run_times": {"this_calculation": ["VASP, vdW-DF-cx single point, 52 runs: from 21 s (7 atoms, 432 k-points, light settings) to 7.0 min (14 atoms, 240 k-points, spin-polarised, light settings) on 16 vCPUs, summing to 95 min.", "The learned potential PET-OMat, finite-difference Hessian to precondition DFT's relaxation, 14 runs: from 8 s to 13 s (both of those: 7 atoms) on 4 vCPUs (AMD EPYC), summing to 2.4 min.", "VASP, vdW-DF-cx relaxation, 14 runs: from 3.1 min (7 atoms, 384 k-points, spin-polarised, 3 steps) to 17 min (14 atoms, 200 k-points, spin-polarised, 5 steps) on 16 vCPUs (AMD EPYC), summing to 84 min.", "VASP, vdW-DF-cx single point with band energies (7 atoms, 800 k-points, bands at 327 k-points, spin-polarised): 3.3 min on 16 vCPUs (AMD EPYC).", "Together these used 49 vCPU-hours."]}}